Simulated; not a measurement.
{"material": "amorphous Si₅₅Zr₂₅Ti₂₀ oxide", "nominal_atomic_percent": {"O": 66.67, "Si": 18.33, "Ti": 6.67, "Zr": 8.33}, "how_its_cells_were_made": "The learned potential PET-MAD-S 1.6 cooled 6 melts of about 100 atoms (starting temperature 3800 to 4300 K) at 84 to 94 K/ps, with its pressure corrected to DFT's, to 45% of their starting temperature, and then to 300 K in a few ps. VASP, in r²SCAN+rVV10 without spin, then relaxed each glass's atoms and volume at 0 K. Springs kept the hot anions from pairing. So fast a quench leaves more disorder than a real glass has, and the composition may really crystallise or unmix.", "cell": "Number 2 of 6. One cell's values scatter about the glass's.", "atoms_in_the_cell": {"O": 66, "Si": 18, "Ti": 6, "Zr": 9}, "structure": {"method": "A learned potential's quench, last relaxed in r²SCAN+rVV10 by our DFT code.", "cubic_cell_side_angstrom": 11.139, "positions_angstrom": {"O": [[2.58, 8.18, 9.45], [8.55, 2.78, 0.84], [2.2, 1.75, 8.38], [10.11, 1.42, 2.47], [1.64, 5.68, 8.72], [6.26, 0.07, 9.91], [0.74, 2.67, 4.17], [8.09, 4.76, 5.57], [0.34, 8.05, 10.92], [1.86, 1.18, 0.21], [10.71, 1.64, 8.0], [6.73, 4.2, 3.56], [10.16, 1.12, 10.91], [10.01, 5.91, 0.0], [4.59, 0.16, 0.81], [3.06, 1.68, 3.16], [1.59, 5.64, 0.66], [6.31, 7.6, 1.58], [6.45, 5.01, 0.95], [7.92, 9.18, 2.86], [3.93, 4.84, 7.86], [10.41, 9.78, 2.15], [5.65, 8.4, 4.07], [0.81, 3.46, 10.07], [0.24, 3.55, 1.7], [8.38, 11.05, 1.12], [4.58, 1.76, 7.23], [10.67, 9.76, 4.79], [9.59, 7.71, 9.24], [1.86, 0.61, 5.99], [3.52, 4.73, 10.45], [7.22, 1.91, 2.88], [9.5, 3.69, 3.6], [8.34, 0.45, 8.4], [3.69, 9.83, 3.18], [3.33, 7.18, 4.41], [8.95, 8.4, 0.54], [1.45, 5.2, 3.49], [3.45, 3.98, 4.9], [4.11, 6.35, 1.25], [3.9, 7.41, 7.36], [1.76, 6.12, 6.12], [1.14, 8.27, 3.24], [2.29, 9.51, 0.6], [6.16, 10.83, 7.24], [10.77, 7.16, 5.08], [7.43, 9.1, 8.69], [5.47, 6.79, 10.26], [5.75, 5.84, 5.43], [8.52, 3.57, 8.13], [10.46, 5.57, 7.3], [7.8, 6.63, 7.74], [5.98, 2.31, 0.38], [1.26, 3.79, 7.1], [3.56, 9.44, 5.61], [7.13, 1.92, 6.25], [4.24, 1.7, 9.77], [3.59, 10.62, 8.29], [7.61, 6.74, 3.75], [9.28, 8.65, 6.8], [9.66, 2.01, 5.76], [1.0, 10.23, 9.48], [1.39, 10.9, 3.23], [0.82, 8.75, 6.83], [3.31, 3.92, 1.87], [5.12, 0.67, 4.97]], "Si": [[3.12, 5.14, 0.87], [7.01, 5.47, 4.52], [7.03, 10.66, 8.6], [9.98, 7.51, 10.79], [8.52, 8.06, 8.11], [4.06, 8.64, 4.23], [10.71, 2.85, 3.0], [5.32, 1.02, 10.84], [3.69, 1.05, 8.38], [9.24, 1.31, 1.08], [0.33, 9.68, 3.35], [6.84, 8.0, 3.05], [0.91, 5.4, 7.29], [8.9, 9.6, 1.65], [1.53, 9.02, 10.44], [5.77, 1.01, 6.37], [5.67, 6.4, 0.71], [10.64, 8.56, 5.89]], "Ti": [[8.91, 1.89, 7.49], [2.5, 3.5, 3.47], [0.18, 4.63, 0.26], [6.93, 3.27, 1.56], [8.7, 5.15, 7.26], [1.28, 6.76, 4.27]], "Zr": [[2.51, 3.73, 8.97], [0.57, 2.04, 6.24], [3.19, 0.23, 4.55], [2.67, 9.07, 7.45], [2.75, 0.04, 1.52], [7.97, 2.72, 4.44], [3.84, 6.54, 9.18], [0.61, 1.06, 9.85], [3.89, 5.67, 5.95]]}}, "density": {"method": "The volume that VASP's r²SCAN+rVV10 gave after the learned potential's quench.", "known_error": "It was 4% from the measured density (root mean square) in 45 oxide glasses and dense films.", "g_per_cm3": 3.21}, "thermal_conductivity": {"method": "Calculated by the harmonic theory of Allen and Feldman, in r²SCAN+rVV10 without spin, by our plane-wave PAW DFT code. That relaxed the cell's atoms again at its volume, to 0.003 eV/Å, and found its force constants by perturbation theory, at 500 eV and Γ. They were interpolated to 4×4×4 wavevectors, with the long-ranged forces of the Born charges. A mode's diffusivity sums its couplings to the others by the heat flux, and we gave that sum's delta function a Gaussian's standard deviation of 1.4 meV, which is four spacings of the lower half of the modes. The modes have Bose–Einstein statistics, and the structure is frozen at every temperature. Anharmonicity, the long free paths of sound waves, any electrons' heat and a film's interfaces are left out.", "known_error": "It usually reads low, and it failed its check on films. For about 55 bulk oxide glasses at room temperature, it gave a median 0.8 of the measured value, and 0.65 to 1.1 for eight in ten. About a quarter of those were measured as diffusivities, which we multiplied by our own heat capacities. For 19 oxide and nitride films the median was 0.8 too, but that range was 0.5 to 1.6, and it predicted the changes between one laboratory's films no better than assuming none. In–Zn and In–Ga–Zn oxides read 0.45 to 0.75, and no oxide of Hf or Zr could be checked. Other temperatures are nearly unchecked, and the cold values can be much lower still, as Si₃N₄'s was at 100 K.", "at_300_k_w_per_m_k": 0.74, "along_x_y_and_z_at_300_k_w_per_m_k": [0.706, 0.735, 0.78], "by_temperature_w_per_m_k": {"100 K": 0.382, "150 K": 0.518, "200 K": 0.615, "250 K": 0.686, "300 K": 0.74, "400 K": 0.815, "500 K": 0.861, "600 K": 0.892}}, "dielectric_response": {"method": "Perturbation theory in r²SCAN+rVV10 by our DFT code, on a shifted 2×2×2 mesh, with the ions' part from the harmonic modes at Γ. One soft mode can dominate that part in a cell.", "known_error": "These weren't themselves checked against measurements. In 356 oxide cells both constants were a median 2% above those of a method in VASP, whose static constant erred by about 25% against measured oxides. That one was 1.6 to 1.8 times too high for five of nine films with much La or Zr, and only 0.4 to 0.6 of the four highest measured constants, those of Nb₂O₅, SrTa₂O₆, LaLuO₃ and a bismuth borate.", "electronic_dielectric_constant": 3.06, "static_dielectric_constant": 8.44, "mean_born_charges_e": {"O": -1.98, "Si": 3.58, "Ti": 4.09, "Zr": 4.67}}, "run_times": ["r²SCAN+rVV10 relaxation, perturbation theory with a field and Allen–Feldman sums in our DFT code (99 atoms): 514 s on 16 vCPUs (AMD EPYC)."]}